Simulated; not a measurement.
{"formula": "Na2S2", "space_group": "P6_3/mmc", "property": "Bader charges", "method": {"name": "r²SCAN, with Bader's analysis of the density", "program": "our DFT code", "known_error": "In our tests on over 100 crystals, our DFT code's and VASP's mean charges of an element differed by 0.01 e in the median, and by about 0.3 e at most, in perchlorates, where our DFT code's match a calculation with all the electrons."}, "notes": ["A Bader charge is not an oxidation state: in a salt it's usually smaller, and in an alloy it also counts how the atoms share the space.", "Our own script averages the atoms' charges, and gives any maximum of the density on a bond between two like atoms of a non-metal or metalloid to those atoms.", "The remaining notes are on the crystal's structure and ground state.", "The gap in r²SCAN is typically 20 to 30% too narrow, by our tests."], "structure": {"cell": {"a": 4.457, "c": 10.214}, "sites": [["Na", "2a", 0, 0, 0], ["Na", "2c", "1/3", "2/3", 0.25], ["S", "4f", "1/3", "2/3", 0.6443]], "relaxed_in": "r²SCAN", "starting_structure": "a calculated one from the Materials Project"}, "values": {"mean_charges_e": {"Na": 0.86, "S": -0.86}, "mean_basin_volumes_Å3": {"Na": 9.5, "S": 34.4}}, "ground_state": {"method": "r²SCAN", "program": "our DFT code", "energy_above_hull_meV_per_atom": 0, "magnetic_order": "none"}, "run_times": {"this_property": ["Our DFT code, r²SCAN single point with Bader charges (8 atoms, 324 k-points): 5 s on 4 vCPUs (AMD EPYC)."]}}